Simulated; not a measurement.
{"what": "The passage of one Ga atom through graphene with a Stone–Wales defect.", "series": ["Metals through graphene with a Stone–Wales defect (the metal changes)", "Ga through openings in graphene (the opening changes)", "Ga through sheets with a Stone–Wales defect (the sheet changes)"], "method": "Plane-wave PAW DFT in our DFT code, with a smooth cutoff about 390 eV, Gaussian smearing of 0.05 eV, a dipole correction and a search for lower electronic states at each minimum and top. Structures, and every value that names no other method, are from r²SCAN+rVV10 on a shifted 2×2 k-mesh, at its own lattice constant. The values of HSE06+rVV10, rev-vdW-DF2, RPBE are single points at those structures, and not their own minima or saddles. HSE06's rVV10 has our DFT code's own fitted damping. RPBE has no dispersion. Each value under energies includes the change that r²SCAN+rVV10 gave on a shifted 4×4 k-mesh. The periodic cell is neutral, with one guest, and the sheet free-standing, with no substrate, metal film or field. Energies are static, with no zero-point or thermal terms, and with collinear spin and no spin–orbit coupling.", "search": "The learned potential PET-MAD-S 1.6 proposed the structures: it dropped the atom on up to ten spots of each face (or of one, where they're alike) and put it at 16 random places in the sheet, all within 2.5 Å of the defect's middle, and relaxed 13 ways through, of which 1 had its minima relaxed in DFT. The minima and tops given here were then relaxed in r²SCAN+rVV10, with every atom free and the cell fixed, the tops by a climbing elastic band. The atom was also dropped into the widest channel in r²SCAN+rVV10 itself. The path is the lowest over all those hops, which may be joined through copies by symmetry. Hops that looked far lower than the highest weren't climbed. No path was tried on which the atom stays behind in place of one of the sheet's, so a lower route may exist. The landings and the path were chosen on the coarser k-mesh. In choosing the deepest minimum, two more within 0.15 eV of the lowest were also compared on the finer one.", "lab_check": "The barriers are unchecked, as we found no measured one for a metal's passage through a known opening. Against related measurements, mostly on supported sheets or bulk crystals, r²SCAN+rVV10 missed two of our marks. Taking a top under the free atom's energy plus 0.3 eV as passable, it gave 4 of 5 reported outcomes (3 of them inferred with DFT's help), but not the only one that was blocked, Au at bilayer silica. For K on graphene it gave a binding 46% (0.46 eV) stronger, and a height just over 7% lower, than those on graphite, against marks of 25% and 7%. It met our marks on 6 bond lengths in graphene's holes (1.2% off on average; 4 are EXAFS fits of N-doped carbon powders) and on adatoms' sites and magnetism (5 of 6 right, but not Co's site).", "known_errors": "The search can miss a lower path or minimum. A second one, with other random starts and twice the effort, moved 5 of 58 random cases' barriers by over 0.1 eV: one down by 0.4 eV (53%), and four up by 8 to 14%. Another learned potential led DFT to a barrier over 0.1 eV lower in 2 of 27 (by 4 to 5%), and to such a deeper minimum in 1 of 28 (by 7% of its binding). Cells about twice as large moved 10 barriers by 0.05 eV on average (1.5% of their mean, but 45% of the smallest), and their binding energies by up to 7%, though the cases that depend most on the k-mesh weren't among them. In 4 cases VASP, on the same structures, differed by up to 0.02 eV in the barrier (at most 8%) and up to 0.13 eV in the binding energy (29% of that one).", "definitions": "A minimum counts if the guest has pulled none of the sheet's atoms from its place and lies within 3.3 Å of the defect's axis, or else only where no other was found. A landing is the lowest such one that an atom dropped from that side relaxed into, which can lie within the sheet, or at which the proposed paths stopped at over 0.5 Å from the middle on that side, if the way from there has the same top. A barrier is the path's top over that landing, so it leaves out the energy to get away again afterwards. The binding energy is the free atom's and the empty sheet's, less that of the deepest minimum that counts, which needn't lie on the path. A height is over the sheet's middle plane, as that lies about the atom. The solid metal is α-Ga.", "empty_sheet": {"cell": "C72", "unstrained_lattice_constant_A": 2.455, "faces_are_alike": true, "widest_straight_channel_radius_to_the_nuclei_A": 1.5, "buckling_A": 1.22, "cell_moment_muB": {"r²SCAN+rVV10": 0.0, "HSE06+rVV10": 0.0, "rev-vdW-DF2": 0.0, "RPBE": 0.0}, "work_function_of_the_upper_face_eV": 4.31, "about": "This is the lowest form that was found from starts near the plain cut. One whose atoms have hopped to other sites could be lower.", "largest_move_as_the_opening_relaxed_A": 0.65}, "free_atom_moment_muB": {"r²SCAN+rVV10": 1.0, "HSE06+rVV10": 1.0, "rev-vdW-DF2": 1.0, "RPBE": 1.0}, "energies": {"barrier_from_above_eV": {"r²SCAN+rVV10": 5.05, "HSE06+rVV10": 5.48, "rev-vdW-DF2": 5.19, "RPBE": 5.45}, "binding_energy_eV": {"r²SCAN+rVV10": 1.62, "HSE06+rVV10": 1.65, "rev-vdW-DF2": 1.62, "RPBE": 1.16}, "top_over_the_free_atom_eV": {"r²SCAN+rVV10": 3.43, "HSE06+rVV10": 3.83, "rev-vdW-DF2": 3.58, "RPBE": 4.28}, "deepest_minimum_over_the_solid_metal_eV": {"r²SCAN+rVV10": 1.41}, "top_over_the_solid_metal_eV": {"r²SCAN+rVV10": 6.46}, "deepest_minimum_over_an_adatom_on_the_perfect_sheet_eV": {"r²SCAN+rVV10": -0.64, "HSE06+rVV10": -0.66, "rev-vdW-DF2": -0.6, "RPBE": -0.68}, "top_over_an_adatom_on_the_perfect_sheet_eV": {"r²SCAN+rVV10": 4.42, "HSE06+rVV10": 4.82, "rev-vdW-DF2": 4.59, "RPBE": 4.76}}, "agreement": {"barrier_from_above": "The 4 functionals span 0.43 eV (9% of r²SCAN+rVV10's value), and agree on the sign.", "binding_energy": "The 4 functionals span 0.49 eV (30% of r²SCAN+rVV10's value), and agree on the sign.", "top_over_the_free_atom": "The 4 functionals span 0.85 eV (25% of r²SCAN+rVV10's value), and agree on the sign."}, "rates": {"about": "log₁₀ of the passages a second of an atom at the upper landing, by Arrhenius's law with an assumed, and not calculated, attempt frequency of 10¹³ per second. It leaves out getting away on the far side, and the atom's leaving by easier ways.", "at_100_C": {"r²SCAN+rVV10": -55.2, "HSE06+rVV10": -61.0, "rev-vdW-DF2": -57.1, "RPBE": -60.6, "spread_in_decades": 5.8}, "at_400_C": {"r²SCAN+rVV10": -24.8, "HSE06+rVV10": -28.0, "rev-vdW-DF2": -25.9, "RPBE": -27.8, "spread_in_decades": 3.2}}, "landing_from_above": {"height_A": 2.27, "nearest_neighbours_A": {"C": [2.45, 2.51, 2.51, 2.51, 2.51]}, "guest_hirshfeld_moment_muB": 0.08, "guest_bader_charge_e": 0.57, "largest_move_of_a_sheet_atom_A": 0.06, "cell_moment_muB": {"r²SCAN+rVV10": 0.0, "HSE06+rVV10": 1.0, "rev-vdW-DF2": 0.0, "RPBE": 0.0}, "about_the_moments": "On the finer k-mesh r²SCAN+rVV10 gives the cell 0.88 μB, so these moments, and the splitting of any levels, come partly from the coarser one.", "work_function_of_the_upper_face_eV": 3.95}, "top_of_the_path": {"height_A": 1.57, "nearest_neighbours_A": {"C": [2.01, 2.04, 2.24]}, "guest_hirshfeld_moment_muB": 0.16, "guest_bader_charge_e": 0.76, "sheet_bonds_opened": ["C–C from 1.47 to 2.40 Å", "C–C from 1.47 to 2.37 Å"], "largest_move_of_a_sheet_atom_A": 1.28, "cell_moment_muB": {"r²SCAN+rVV10": 1.0, "HSE06+rVV10": 1.0, "rev-vdW-DF2": 1.0, "RPBE": 1.0}, "work_function_of_the_upper_face_eV": 4.41, "energy_of_bending_the_sheet_alone_eV": 7.23}, "path": {"about": "From above to below, in r²SCAN+rVV10, without the finer mesh. Energies count from the landing from above, and the images' include the smearing's entropy.", "steps": [{"minimum_eV": 0.0, "height_A": 2.27, "nearest_neighbours_A": {"C": [2.45, 2.51, 2.51, 2.51, 2.51]}}, {"hop": "not climbed, as it looked far lower than the highest"}, {"minimum_eV": 0.16, "height_A": 2.25, "nearest_neighbours_A": {"C": [2.31, 2.39]}}, {"hop": "climbed", "top_eV": 5.03, "images_height_A": [2.25, 2.26, 2.13, 1.57, 1.17, 0.43, -0.75, -0.87], "images_eV": [0.14, 0.14, 0.25, 5.03, 4.46, 4.55, 3.64, 3.42], "images_cell_moment_muB": [1.0, 1.0, 1.0, 1.0, 1.0, 1.0, 1.0, 1.0], "its_dips_relaxed": [{"minimum_eV": 4.45, "height_A": 1.12, "nearest_neighbours_A": {"C": [1.89, 1.89]}}]}, {"minimum_eV": 3.42, "height_A": -0.87, "nearest_neighbours_A": {"C": [1.85, 1.85, 2.0, 2.0]}}, {"hop": "climbed", "top_eV": 4.34, "images_height_A": [-0.87, -1.6, -2.29, -2.33, -2.33, -2.33, -2.34, -2.25], "images_eV": [3.42, 4.34, 1.69, 0.32, 0.37, 0.32, 0.19, 0.14], "images_cell_moment_muB": [1.0, 1.0, 1.0, 1.0, 1.0, 1.0, 1.0, 1.0], "its_dips_relaxed": [{"minimum_eV": 0.13, "height_A": -2.26, "nearest_neighbours_A": {"C": [2.3, 2.4]}}]}, {"minimum_eV": 0.16, "height_A": -2.25, "nearest_neighbours_A": {"C": [2.31, 2.39]}}, {"hop": "not climbed, as it looked far lower than the highest"}, {"minimum_eV": 0.0, "height_A": -2.27, "nearest_neighbours_A": {"C": [2.45, 2.51, 2.51, 2.51, 2.51]}}], "crosses_this_far_from_the_axis_A": 0.4}, "structures": {"about": "Cartesian positions in Å, from r²SCAN+rVV10, of the guest and of 24 of the sheet's atoms about its way.", "cell": [[14.728, 0.0, 0.0], [-7.364, 12.755, 0.0], [0.0, 0.0, 14.0]], "empty": ["C -0.31 -0.54 -0.22", "C 0.31 0.54 0.22", "C -1.68 2.41 0.21", "C -0.36 1.84 0.38", "C -1.77 3.87 0.25", "C 1.77 -3.87 -0.25", "C 0.36 -1.84 -0.38", "C 1.68 -2.41 -0.21", "C 1.77 0.61 0.38", "C 2.93 -0.25 0.21", "C 0.72 2.67 0.61", "C 1.95 1.96 0.61", "C 0.66 4.04 0.56", "C 2.92 -1.69 0.00", "C 3.17 2.60 0.56", "C -4.24 -0.40 -0.25", "C -4.34 -1.82 -0.37", "C -3.17 -2.60 -0.55", "C -2.93 0.25 -0.21", "C -1.77 -0.61 -0.38", "C -2.92 1.69 0.00", "C -0.66 -4.04 -0.55", "C -1.95 -1.96 -0.61", "C -0.72 -2.67 -0.61"], "landing_from_above": ["Ga 0.61 1.06 2.59", "C -0.32 -0.56 -0.24", "C 0.32 0.55 0.21", "C -1.69 2.42 0.22", "C -0.35 1.83 0.40", "C -1.77 3.87 0.27", "C 1.77 -3.87 -0.27", "C 0.35 -1.83 -0.40", "C 1.68 -2.41 -0.22", "C 1.76 0.61 0.40", "C 2.94 -0.26 0.22", "C 0.73 2.68 0.67", "C 1.96 1.97 0.67", "C 0.66 4.06 0.61", "C 2.92 -1.68 0.00", "C 3.18 2.60 0.61", "C -4.23 -0.40 -0.27", "C -4.34 -1.82 -0.40", "C -3.17 -2.60 -0.60", "C -2.93 0.25 -0.22", "C -1.76 -0.61 -0.40", "C -2.92 1.68 0.00", "C -0.66 -4.05 -0.60", "C -1.96 -1.97 -0.66", "C -0.73 -2.68 -0.66"], "top_of_the_path": ["Ga -0.49 0.01 1.19", "C 0.19 -0.63 -1.39", "C 0.78 0.21 -0.65", "C -1.79 2.48 0.21", "C -0.53 1.87 0.43", "C -1.83 3.91 0.19", "C 1.79 -3.89 -0.29", "C 0.47 -1.95 -0.86", "C 1.76 -2.47 -0.50", "C 1.90 0.55 0.06", "C 3.05 -0.30 -0.03", "C 0.64 2.60 0.47", "C 1.90 1.90 0.45", "C 0.62 3.99 0.43", "C 2.99 -1.71 -0.30", "C 3.12 2.55 0.50", "C -4.31 -0.37 -0.18", "C -4.34 -1.79 -0.22", "C -3.14 -2.55 -0.31", "C -3.05 0.30 -0.14", "C -1.88 -0.52 -0.20", "C -3.02 1.73 0.05", "C -0.66 -3.99 -0.27", "C -1.93 -1.88 -0.45", "C -0.71 -2.63 -0.54"]}, "run_times": ["relaxation with r²SCAN+rVV10 in our DFT code (2 atoms): 4 s on 8 vCPUs (AMD EPYC).", "starting structures, relaxed by the learned potential PET-MAD-S 1.6 (72 atoms): 119 s on 4 vCPUs (AMD EPYC).", "r²SCAN+rVV10 relaxations in our DFT code, with searches for lower electronic states, 15 runs (72 to 73 atoms): 77 to 1,032 s each on 16 vCPUs (AMD EPYC, Intel Xeon).", "a search for resting places and paths, by the learned potential PET-MAD-S 1.6 (73 atoms): 1,775 s on 8 vCPUs (AMD EPYC).", "r²SCAN+rVV10 climbing elastic band in our DFT code, with a search for lower electronic states at its top, 2 runs (73 atoms): 1,487 to 2,323 s each on 16 vCPUs (AMD EPYC, Intel Xeon).", "single points in our DFT code, with searches for lower electronic states, by r²SCAN+rVV10, rev-vdW-DF2, RPBE, 6 runs (1 to 73 atoms): 239 to 1,107 s each on 16 vCPUs (AMD EPYC, AMD EPYC 9755, Intel Xeon, Intel Xeon 6975P-C).", "HSE06+rVV10 single point in our DFT code, started from r²SCAN+rVV10's, with searches for lower electronic states, 2 runs (73 atoms): 27 to 43 s each on one H100.", "single points in our DFT code, with searches for lower electronic states, by r²SCAN+rVV10 (72 atoms): 264 s on 16 vCPUs (Intel Xeon).", "HSE06+rVV10 single point in our DFT code, started from r²SCAN+rVV10's, with searches for lower electronic states, 2 runs (1 to 72 atoms): 20 to 31 s each on one H200.", "r²SCAN+rVV10 relaxation of the solid metal in our DFT code (4 atoms): 41 s on 8 vCPUs (Intel Xeon)."]}